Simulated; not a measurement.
{"formula": "KNaNbF6", "space_group": "C2/c", "property": "orbital make-up of the electronic states", "method": {"name": "r²SCAN, with Löwdin's projections of the states", "program": "our DFT code", "known_error": "In our tests on 61 crystals, our DFT code and VASP agreed within 0.05 eV on a centre and 1 point on a share nine times in ten, but another choice of orbitals often changes a share by 10 to 60% of itself, and typically moves a centre by 0.1 eV, or by 0.3 for an early metal's d and 0.7 for a metal's p."}, "notes": ["Our DFT code projects the states on free atoms' orbitals, made orthogonal by Löwdin's method, and our own script averages over energy, so counts and shares are approximate.", "A shell's centre is the mean energy of the middle 80% of its filled states, over all its element's atoms, and its marks are the means around their 10% and 90% points. Its count includes its share of the bonds, so a formally empty shell has one too.", "What a shell has below the lowest energy that is counted, as in the 2s bands of N, O and F, is left out, so its count can be short.", "Energies are from the valence-band top, and states are counted down to −12 eV, or −17 for K 3p. A shell may have gaps between its marks, so its centre is a mean and needn't be a level. Weight in a distant band can pull a mark far out, and the centre too.", "The shares of the highest filled and the lowest empty state are means over any states that are degenerate with them. Those within 0.3 eV can differ, since a flatter band nearby can outweigh that state.", "The rest of the states lies in shells that aren't named, such as most elements' outer s, or in no orbital, as between the atoms. Most metals' empty p shells aren't projected on, so their neighbours' counts and shares take in part of that weight.", "The remaining notes are on the crystal's structure and ground state.", "r²SCAN can choose the wrong magnetic order, or give one to a crystal that really has none."], "caution": "The crystal's structure or ground state is in some doubt; see the notes after the results.", "values": {"filled_shells": {"K 3p": {"electrons_per_atom": 6.0, "centre_eV": -14.11, "lower_mark_eV": -14.2, "upper_mark_eV": -14.1}, "Nb 4d": {"electrons_per_atom": 2.5, "centre_eV": -5.8, "lower_mark_eV": -8.2, "upper_mark_eV": 0.0}, "F 2p": {"electrons_per_atom": 5.6, "centre_eV": -6.55, "lower_mark_eV": -7.9, "upper_mark_eV": -5.7}}, "shares_within_0.3_eV_of_the_valence_band_top_percent": {"Nb 4d": 74, "F 2p": 21, "the rest": 5}, "shares_within_0.3_eV_of_the_conduction_band_bottom_percent": {"Nb 4d": 77, "F 2p": 19, "the rest": 5}, "shares_of_the_highest_filled_state_percent": {"Nb 4d": 74, "F 2p": 22, "the rest": 5}, "shares_of_the_lowest_empty_state_percent": {"Nb 4d": 74, "F 2p": 17, "the rest": 8}, "other_spins_edge_below_the_valence_band_top_eV": 5.52, "other_spins_edge_above_the_conduction_band_bottom_eV": 0.44, "top_and_bottom_have_opposite_spins": false}, "structure": {"cell": {"a": 5.591, "b": 10.169, "c": 10.922, "beta": 90}, "sites": [["K", "4a", 0, 0, 0], ["Na", "4e", 0, 0.3357, 0.25], ["Nb", "4e", 0, 0.6657, 0.25], ["F", "8f", 0.1127, 0.4802, 0.6441], ["F", "8f", 0.1429, 0.1894, 0.6506], ["F", "8f", 0.2133, 0.1784, 0.1445]], "relaxed_in": "r²SCAN", "starting_structure": "a calculated one from the Alexandria database"}, "ground_state": {"method": "r²SCAN", "program": "our DFT code", "energy_above_hull_meV_per_atom": 42, "magnetic_order": "ferromagnetic", "kind_of_order_is_decided_in_this_method": false}, "notes_on_the_results": {"notes": ["The highest energy at which K 3p holds most of the states is −14.08 eV, and the next band begins 5.80 eV above that.", "The remaining notes are on the crystal's structure and ground state.", "The crystal's relaxation began in space group P-31c with 18 atoms in the primitive cell, and didn't keep that symmetry.", "The magnetic order is undecided, since the lowest states are too close to rank with confidence.", "Without a U, the gap in r²SCAN of a compound with moments on an open d shell can be several times too narrow."]}, "run_times": {"this_property": ["Our DFT code, r²SCAN single point with density of states (18 atoms, 108 k-points, 720-point k-mesh for the density of states, spin-polarised): 2.2 min on 16 vCPUs (Intel Xeon)."]}}